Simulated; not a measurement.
{"formula": "RbTlCeCl6", "space_group": "P-31c", "property": "refractive index and optical absorption", "method": {"name": "r²SCAN+rVV10 by independent particles, moved to HSE06's gap, without excitons, local fields, phonons or spin–orbit coupling", "program": "dft", "known_error": "In our tests on 54 crystals with direct gaps over 1.2 eV, it missed the refractive index measured below the gap by 3% on average, while Abbe numbers were about a quarter too high, and absorption near the edge was often only half the measured."}, "notes": ["If p, d or f levels of Tl form a band edge, spin–orbit coupling mixes them, which can brighten a weak or forbidden transition, though not one that parity forbids. r²SCAN+rVV10 misplaces the f levels of Ce, so the transitions from or to them are unreliable.", "The onsets share the error of HSE06's gap. In our three tests on gaps that end in an empty f level, HSE06 without spin–orbit coupling lay 0 to 1.1 eV above the measured optical gap.", "In our tests on five halides of Tl or Pb, HSE06's gap with the coupling was 0.4 to 1.0 eV narrower than the measured one.", "The remaining notes are on the crystal's structure and ground state.", "Without spin–orbit coupling, the gap in r²SCAN+rVV10 of a halide of Tl or Pb is typically about 10% too narrow."], "caution": "Some of these results are doubtful; see the notes after them.", "structure": {"cell": {"a": 7.919, "c": 11.244}, "sites": [["Rb", "2c", "1/3", "2/3", 0.25], ["Tl", "2b", 0, 0, 0], ["Ce", "2d", "2/3", "1/3", 0.25], ["Cl", "12i", 0.0615, 0.3882, 0.6192]], "relaxed_in": "r²SCAN+rVV10", "starting_structure": "a calculated one from the Alexandria database"}, "values": {"refractive_index_at_long_wavelengths": 1.83, "electronic_permittivity": 3.35, "refractive_index_at_589_nm": 1.94, "refractive_index_at_589_nm_by_polarisation": {"across c": 1.96, "along c": 1.9}, "birefringence_at_long_wavelengths": 0.05, "birefringence_at_589_nm": 0.059, "abbe_number": null, "onset_of_direct_absorption_at_1_per_μm_eV": 2.63, "onset_above_band_gap_eV": 0.24, "onset_of_direct_absorption_at_10_per_μm_eV": 2.9, "direct_absorption_at_589_nm_per_μm": 0, "efficiency_of_an_ideal_solar_cell_0.5_μm_thick_by_direct_absorption_percent": 9.0}, "ground_state": {"method": "r²SCAN+rVV10", "program": "dft", "energy_above_hull_meV_per_atom": 57, "magnetic_order": "none"}, "notes_on_the_results": {"notes": ["Every transition is moved up by 1.14 eV, which makes the least direct gap 2.39 eV, as in HSE06. That is also its band gap.", "The transition across r²SCAN+rVV10's least direct gap, at Γ, is forbidden or nearly so: its Kane energy 2|p|²/m is under 0.01 eV. No transition at that point up to 3.0 eV higher has a mean Kane energy of 1 eV.", "The polarisations' onsets lie close together: their spread, from where one reaches 1 per μm to where all do, is 0.06 eV.", "Up to 9 eV, the mean ε₂, smoothed by 0.1 eV, has peaks of 2.2 at 3.1 eV, 1.6 at 5.3 eV, 2.0 at 6.6 eV and 4.8 at 7.7 eV.", "The mean index rises by 0.1666 from 656 to 486 nm, for an Abbe number of 5.7, which doesn't count, since the crystal absorbs at or near those wavelengths.", "Sunlight (AM1.5G) offers 7.6 mA/cm² above the band gap of 2.39 eV, of which a film 500 nm thick on a mirror, with no reflection at its front, absorbs 4.7. With only the radiative loss of a perfect absorber with that gap, a film's efficiency would be 9.0%.", "Spin–orbit coupling, which is left out, narrows the least direct gap by 0.13 eV, and may move the onsets by as much."]}, "run_times": {"this_property": ["HSE06 single point (18 atoms, 24 k-points): 37 s on 32 vCPUs (AMD EPYC).", "r²SCAN+rVV10 single point with independent-particle optics (18 atoms, 24 k-points, 205 bands, k·p interpolation between the k-points): 58 s on 4 vCPUs (AMD EPYC).", "r²SCAN+rVV10 single point with independent-particle optics (18 atoms, 24 k-points, 1 k-point for the optics, 54 empty bands): 42 s on 4 vCPUs (AMD EPYC).", "Together these used 26 vCPU-minutes."]}}